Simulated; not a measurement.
{"series": "ZrO2 with 1 Mg on cation sites and 1 anion vacancy, in a cell of 32 formula units, as a (001) film", "what_changes": "the strain", "about": "These values are gathered from the members' own records, and the series may have further members that aren't given here. A pair of members is compared in the methods that have both. The methods disagree on it if two put it in opposite orders, each by more than any stated margin, and it's otherwise too close to tell if one is within that margin. Signs are counted likewise. A percentage is null where the mean size is within the margin. Agreement between methods doesn't show that they're right.", "quantities": [{"quantity": "the monoclinic (P2₁/c) phase's energy over that of the polar phase in the film's named orientation, in meV per formula unit", "methods_and_checks": ["DFT, from structures that the learned potential PET-MAD proposed. Each semilocal functional has its own relaxations, and any other method is a single point on those of r²SCAN+rVV10. A film is a bulk cell, strained from its own composition's stress-free polar phase. This phase takes its lowest orientation on that plane in r²SCAN+rVV10, while the polar one that it's set against isn't turned. The other methods mostly keep that orientation, which needn't be their lowest. The nearest checks against measurements follow, for r²SCAN+rVV10. The tetragonal phase's energy over the monoclinic's at 0 K, against the heats of that change in hot HfO2 and ZrO2: 28% too high on 2 values (mark 30%); the change is 98% off. This missed our marks. Whether the dopants with which one lab found a high remanent polarisation (Y, La, Sr, Ba, Nd, Sm and Er) favour polar over monoclinic HfO2, at 6.25%, more than those with a low one (Al, Ga, In, Mg, Co and Ni): 42 of 42 pairs go the right way. This met our marks. The order within either group wasn't tested. Which way HfO2's phases move with more Y, Sr, Ba, Mg or Ce, against experiment: 5 of 6 go the right way. This met our marks. The wrong one is Mg's."], "members": [{"member": "-3%", "r²SCAN+rVV10": -22.3, "r²SCAN": -38.2, "PBEsol": -37.3, "LDA": -22.7, "HSE06": -46.1}, {"member": "-2%", "r²SCAN+rVV10": -22.7, "r²SCAN": -37.8, "PBEsol": -38.3, "LDA": -24.3, "HSE06": -47.0}, {"member": "-1%", "r²SCAN+rVV10": -24.8, "r²SCAN": -39.0, "PBEsol": -40.9, "LDA": -27.8, "HSE06": -48.8}, {"member": "0%", "r²SCAN+rVV10": -28.0, "r²SCAN": -41.3, "PBEsol": -44.7, "LDA": -32.7, "HSE06": -51.5}, {"member": "1%", "r²SCAN+rVV10": -31.9, "r²SCAN": -43.7, "PBEsol": -49.2, "LDA": -38.7, "HSE06": -54.4}, {"member": "2%", "r²SCAN+rVV10": -64.5, "r²SCAN": -79.5, "PBEsol": -81.4, "LDA": -70.2, "HSE06": -96.2}, {"member": "3%", "r²SCAN+rVV10": -94.5, "r²SCAN": -106.3, "PBEsol": -110.9, "LDA": -103.0, "HSE06": -122.3}], "agreement": {"margin": 2.0, "all methods": {"on_each_member's_sign": {"agree": 7, "disagree": 0}, "on_each_pair's_order": {"agree": 18, "disagree": 0, "too_close_to_tell": 3}}, "r²SCAN against r²SCAN+rVV10": {"on_each_member's_sign": {"agree": 7, "disagree": 0}, "on_each_pair's_order": {"agree": 18, "disagree": 0, "too_close_to_tell": 3}, "mean_difference": -13.9, "mean_absolute_difference_as_percent_of_the_mean_size": 33.6, "mean_absolute_difference_in_changes_between_members_as_percent_of_their_mean_size": 6.7}, "PBEsol against r²SCAN+rVV10": {"on_each_member's_sign": {"agree": 7, "disagree": 0}, "on_each_pair's_order": {"agree": 20, "disagree": 0, "too_close_to_tell": 1}, "mean_difference": -16.3, "mean_absolute_difference_as_percent_of_the_mean_size": 39.5, "mean_absolute_difference_in_changes_between_members_as_percent_of_their_mean_size": 3.3}, "LDA against r²SCAN+rVV10": {"on_each_member's_sign": {"agree": 7, "disagree": 0}, "on_each_pair's_order": {"agree": 20, "disagree": 0, "too_close_to_tell": 1}, "mean_difference": -4.39, "mean_absolute_difference_as_percent_of_the_mean_size": 10.6, "mean_absolute_difference_in_changes_between_members_as_percent_of_their_mean_size": 12.2}, "HSE06 against r²SCAN+rVV10": {"on_each_member's_sign": {"agree": 7, "disagree": 0}, "on_each_pair's_order": {"agree": 19, "disagree": 0, "too_close_to_tell": 2}, "mean_difference": -25.4, "mean_absolute_difference_as_percent_of_the_mean_size": 61.5, "mean_absolute_difference_in_changes_between_members_as_percent_of_their_mean_size": 11.9}}}, {"quantity": "the tetragonal (P4₂/nmc) phase's energy over that of the polar phase in the film's named orientation, in meV per formula unit", "methods_and_checks": ["DFT, from structures that the learned potential PET-MAD proposed. Each semilocal functional has its own relaxations, and any other method is a single point on those of r²SCAN+rVV10. A film is a bulk cell, strained from its own composition's stress-free polar phase. This phase takes its lowest orientation on that plane in r²SCAN+rVV10, while the polar one that it's set against isn't turned. The other methods mostly keep that orientation, which needn't be their lowest. The nearest checks against measurements follow, for r²SCAN+rVV10. The tetragonal phase's energy over the monoclinic's at 0 K, against the heats of that change in hot HfO2 and ZrO2: 28% too high on 2 values (mark 30%); the change is 98% off. This missed our marks. Whether the dopants with which one lab found a high remanent polarisation (Y, La, Sr, Ba, Nd, Sm and Er) favour polar over monoclinic HfO2, at 6.25%, more than those with a low one (Al, Ga, In, Mg, Co and Ni): 42 of 42 pairs go the right way. This met our marks. The order within either group wasn't tested. Which way HfO2's phases move with more Y, Sr, Ba, Mg or Ce, against experiment: 5 of 6 go the right way. This met our marks. The wrong one is Mg's."], "members": [{"member": "-3%", "r²SCAN+rVV10": -19.8, "r²SCAN": -14.1, "PBEsol": -19.5, "LDA": -40.0, "HSE06": -14.2}, {"member": "-2%", "r²SCAN+rVV10": 6.4, "r²SCAN": 13.1, "PBEsol": 4.7, "LDA": -16.3, "HSE06": 12.1}, {"member": "-1%", "r²SCAN+rVV10": 15.2, "r²SCAN": 20.3, "PBEsol": 14.7, "LDA": -1.9, "HSE06": 21.1}, {"member": "0%", "r²SCAN+rVV10": 22.3, "r²SCAN": 25.7, "PBEsol": 23.0, "LDA": 11.1, "HSE06": 27.8}, {"member": "1%", "note": "No value, as the tetragonal phase relaxed to a structure nearer to the monoclinic phase."}, {"member": "2%", "note": "No value, as the tetragonal phase relaxed to a structure nearer to the monoclinic phase."}, {"member": "3%", "note": "No value, as the tetragonal phase relaxed to a structure nearer to the monoclinic phase."}], "agreement": {"margin": 2.0, "all methods": {"on_each_member's_sign": {"agree": 2, "disagree": 1, "too_close_to_tell": 1}, "on_each_pair's_order": {"agree": 6, "disagree": 0}}, "r²SCAN against r²SCAN+rVV10": {"on_each_member's_sign": {"agree": 4, "disagree": 0}, "on_each_pair's_order": {"agree": 6, "disagree": 0}, "mean_difference": 5.22, "mean_absolute_difference_as_percent_of_the_mean_size": 32.8, "mean_absolute_difference_in_changes_between_members_as_percent_of_their_mean_size": 7.8}, "PBEsol against r²SCAN+rVV10": {"on_each_member's_sign": {"agree": 4, "disagree": 0}, "on_each_pair's_order": {"agree": 6, "disagree": 0}, "mean_difference": -0.3, "mean_absolute_difference_as_percent_of_the_mean_size": 5.0, "mean_absolute_difference_in_changes_between_members_as_percent_of_their_mean_size": 5.9}, "LDA against r²SCAN+rVV10": {"on_each_member's_sign": {"agree": 2, "disagree": 1, "too_close_to_tell": 1}, "on_each_pair's_order": {"agree": 6, "disagree": 0}, "mean_difference": -17.8, "mean_absolute_difference_as_percent_of_the_mean_size": 111.8, "mean_absolute_difference_in_changes_between_members_as_percent_of_their_mean_size": 27.8}, "HSE06 against r²SCAN+rVV10": {"on_each_member's_sign": {"agree": 4, "disagree": 0}, "on_each_pair's_order": {"agree": 6, "disagree": 0}, "mean_difference": 5.68, "mean_absolute_difference_as_percent_of_the_mean_size": 35.6, "mean_absolute_difference_in_changes_between_members_as_percent_of_their_mean_size": 1.0}}}, {"quantity": "the best-oriented polar phase's energy over that of the polar phase in the film's named orientation, in meV per formula unit", "methods_and_checks": ["DFT, from structures that the learned potential PET-MAD proposed. Each semilocal functional has its own relaxations, and any other method is a single point on those of r²SCAN+rVV10. A film is a bulk cell, strained from its own composition's stress-free polar phase. This phase takes its lowest orientation on that plane in r²SCAN+rVV10, while the polar one that it's set against isn't turned. The other methods mostly keep that orientation, which needn't be their lowest. The nearest checks against measurements follow, for r²SCAN+rVV10. The tetragonal phase's energy over the monoclinic's at 0 K, against the heats of that change in hot HfO2 and ZrO2: 28% too high on 2 values (mark 30%); the change is 98% off. This missed our marks. Whether the dopants with which one lab found a high remanent polarisation (Y, La, Sr, Ba, Nd, Sm and Er) favour polar over monoclinic HfO2, at 6.25%, more than those with a low one (Al, Ga, In, Mg, Co and Ni): 42 of 42 pairs go the right way. This met our marks. The order within either group wasn't tested. Which way HfO2's phases move with more Y, Sr, Ba, Mg or Ce, against experiment: 5 of 6 go the right way. This met our marks. The wrong one is Mg's."], "members": [{"member": "-3%", "r²SCAN+rVV10": -60.6, "r²SCAN": -58.1, "PBEsol": -57.6, "LDA": -61.0, "HSE06": -55.7}, {"member": "-2%", "r²SCAN+rVV10": -24.5, "r²SCAN": -23.2, "PBEsol": -23.4, "LDA": -25.3, "HSE06": -21.8}, {"member": "-1%", "r²SCAN+rVV10": 0.0, "r²SCAN": 0.0, "PBEsol": 0.0, "LDA": 0.0, "HSE06": 0.0}, {"member": "0%", "r²SCAN+rVV10": 0.0, "r²SCAN": 0.0, "PBEsol": 0.0, "LDA": 0.0, "HSE06": 0.0}, {"member": "1%", "r²SCAN+rVV10": -5.3, "r²SCAN": -5.2, "PBEsol": -5.0, "LDA": -4.9, "HSE06": -5.7}, {"member": "2%", "r²SCAN+rVV10": -13.5, "r²SCAN": -13.3, "PBEsol": -12.6, "LDA": -12.5, "HSE06": -14.0}, {"member": "3%", "r²SCAN+rVV10": -22.7, "r²SCAN": -22.1, "PBEsol": -21.1, "LDA": -21.4, "HSE06": -23.2}], "agreement": {"margin": 2.0, "all methods": {"on_each_member's_sign": {"agree": 5, "disagree": 0, "too_close_to_tell": 2}, "on_each_pair's_order": {"agree": 19, "disagree": 0, "too_close_to_tell": 2}}, "r²SCAN against r²SCAN+rVV10": {"on_each_member's_sign": {"agree": 5, "disagree": 0, "too_close_to_tell": 2}, "on_each_pair's_order": {"agree": 19, "disagree": 0, "too_close_to_tell": 2}, "mean_difference": 0.671, "mean_absolute_difference_as_percent_of_the_mean_size": 3.7, "mean_absolute_difference_in_changes_between_members_as_percent_of_their_mean_size": 4.3}, "PBEsol against r²SCAN+rVV10": {"on_each_member's_sign": {"agree": 5, "disagree": 0, "too_close_to_tell": 2}, "on_each_pair's_order": {"agree": 19, "disagree": 0, "too_close_to_tell": 2}, "mean_difference": 0.986, "mean_absolute_difference_as_percent_of_the_mean_size": 5.5, "mean_absolute_difference_in_changes_between_members_as_percent_of_their_mean_size": 5.2}, "LDA against r²SCAN+rVV10": {"on_each_member's_sign": {"agree": 5, "disagree": 0, "too_close_to_tell": 2}, "on_each_pair's_order": {"agree": 19, "disagree": 0, "too_close_to_tell": 2}, "mean_difference": 0.214, "mean_absolute_difference_as_percent_of_the_mean_size": 3.1, "mean_absolute_difference_in_changes_between_members_as_percent_of_their_mean_size": 3.8}, "HSE06 against r²SCAN+rVV10": {"on_each_member's_sign": {"agree": 5, "disagree": 0, "too_close_to_tell": 2}, "on_each_pair's_order": {"agree": 19, "disagree": 0, "too_close_to_tell": 2}, "mean_difference": 0.886, "mean_absolute_difference_as_percent_of_the_mean_size": 7.1, "mean_absolute_difference_in_changes_between_members_as_percent_of_their_mean_size": 9.3}}}, {"quantity": "the polar phase's gap, in eV", "methods_and_checks": ["DFT, from structures that the learned potential PET-MAD proposed. Each semilocal functional has its own relaxations, and any other method is a single point on those of r²SCAN+rVV10. A film is a bulk cell, strained from its own composition's stress-free polar phase. The gap counts a defect's level. The nearest checks against measurements follow. The HSE06 gap, against a film of Hf0.5Zr0.5O2: 6% too high on 1 value (mark 10%). This met our marks."], "members": [{"member": "-3%", "r²SCAN+rVV10": 4.04, "r²SCAN": 4.1, "PBEsol": 3.6, "LDA": 3.59, "HSE06": 5.18}, {"member": "-2%", "r²SCAN+rVV10": 4.03, "r²SCAN": 4.09, "PBEsol": 3.6, "LDA": 3.59, "HSE06": 5.18}, {"member": "-1%", "r²SCAN+rVV10": 4.02, "r²SCAN": 4.08, "PBEsol": 3.6, "LDA": 3.58, "HSE06": 5.16}, {"member": "0%", "r²SCAN+rVV10": 4.0, "r²SCAN": 4.06, "PBEsol": 3.59, "LDA": 3.56, "HSE06": 5.14}, {"member": "1%", "r²SCAN+rVV10": 3.98, "r²SCAN": 4.05, "PBEsol": 3.58, "LDA": 3.55, "HSE06": 5.13}, {"member": "2%", "r²SCAN+rVV10": 3.97, "r²SCAN": 4.06, "PBEsol": 3.58, "LDA": 3.53, "HSE06": 5.12}, {"member": "3%", "r²SCAN+rVV10": 3.98, "r²SCAN": 4.1, "PBEsol": 3.6, "LDA": 3.53, "HSE06": 5.14}], "agreement": {"margin": 0.03, "all methods": {"on_each_member's_sign": {"agree": 7, "disagree": 0}, "on_each_pair's_order": {"agree": 0, "disagree": 0, "too_close_to_tell": 21}}, "r²SCAN against r²SCAN+rVV10": {"on_each_member's_sign": {"agree": 7, "disagree": 0}, "on_each_pair's_order": {"agree": 4, "disagree": 0, "too_close_to_tell": 17}, "mean_difference": 0.0743, "mean_absolute_difference_as_percent_of_the_mean_size": 1.9, "mean_absolute_difference_in_changes_between_members_as_percent_of_their_mean_size": 71.4}, "PBEsol against r²SCAN+rVV10": {"on_each_member's_sign": {"agree": 7, "disagree": 0}, "on_each_pair's_order": {"agree": 0, "disagree": 0, "too_close_to_tell": 21}, "mean_difference": -0.41, "mean_absolute_difference_as_percent_of_the_mean_size": 10.2, "mean_absolute_difference_in_changes_between_members_as_percent_of_their_mean_size": 80.0}, "LDA against r²SCAN+rVV10": {"on_each_member's_sign": {"agree": 7, "disagree": 0}, "on_each_pair's_order": {"agree": 8, "disagree": 0, "too_close_to_tell": 13}, "mean_difference": -0.441, "mean_absolute_difference_as_percent_of_the_mean_size": 11.0, "mean_absolute_difference_in_changes_between_members_as_percent_of_their_mean_size": 22.9}, "HSE06 against r²SCAN+rVV10": {"on_each_member's_sign": {"agree": 7, "disagree": 0}, "on_each_pair's_order": {"agree": 8, "disagree": 0, "too_close_to_tell": 13}, "mean_difference": 1.15, "mean_absolute_difference_as_percent_of_the_mean_size": 28.7, "mean_absolute_difference_in_changes_between_members_as_percent_of_their_mean_size": 25.7}}}, {"quantity": "the barrier to uniform reversal by the tetragonal structure, in meV per formula unit", "methods_and_checks": ["DFT, from structures that the learned potential PET-MAD proposed. Each semilocal functional has its own relaxations, and any other method is a single point on those of r²SCAN+rVV10. A film is a bulk cell, strained from its own composition's stress-free polar phase. A barrier is its top over the starting state, so it leaves out the larger climb from any lower structure on the way. Barriers have no measured values. The nearest checks against measurements follow, for r²SCAN+rVV10. The steepest slope of a uniform reversal's energy against its polarisation, on the route where it's least, against the coercive fields along c of (111) HfO2 films with Ce, Y or Zr: 7.7 times as large on 5 values (mark 50%). This missed our marks. Films switch by nuclei and moving walls."], "members": [{"member": "-3%", "r²SCAN+rVV10": 36.2, "r²SCAN": 36.0, "PBEsol": 32.4, "LDA": 26.2, "HSE06": 32.4}, {"member": "-2%", "r²SCAN+rVV10": 33.8, "r²SCAN": 33.8, "PBEsol": 31.1, "LDA": 25.5, "HSE06": 31.4}, {"member": "-1%", "r²SCAN+rVV10": 32.8, "r²SCAN": 32.9, "PBEsol": 31.3, "LDA": 26.5, "HSE06": 31.6}, {"member": "0%", "r²SCAN+rVV10": 32.5, "r²SCAN": 32.4, "PBEsol": 32.1, "LDA": 28.5, "HSE06": 32.2}, {"member": "1%", "note": "Its own record lists a doubt. In r²SCAN the band by the tetragonal structure settled on another way than in r²SCAN+rVV10, so its top (32.7 meV per formula unit) isn't counted as this route's barrier.", "r²SCAN+rVV10": 32.6, "PBEsol": 33.9, "LDA": 30.9, "HSE06": 32.6}, {"member": "2%", "note": "Its own record lists a doubt. In r²SCAN the band by the tetragonal structure doubles back, so its top (28.9 meV per formula unit) isn't counted as this route's barrier. In PBEsol the band by the tetragonal structure doubles back, so its top (32.6 meV per formula unit) isn't counted as this route's barrier. In r²SCAN+rVV10 and LDA the band by the tetragonal structure turns sharply at its highest image, which thus wasn't climbing when the band ended. So that barrier is only that image's height, and may be no saddle's.", "r²SCAN+rVV10": 31.0, "LDA": 33.0, "HSE06": 34.5}, {"member": "3%", "note": "No value, for a reason that its own record gives."}], "agreement": {"margin": 2.0, "all methods": {"on_each_member's_sign": {"agree": 6, "disagree": 0}, "on_each_pair's_order": {"agree": 0, "disagree": 4, "too_close_to_tell": 11}}, "LDA against r²SCAN+rVV10": {"on_each_member's_sign": {"agree": 6, "disagree": 0}, "on_each_pair's_order": {"agree": 0, "disagree": 4, "too_close_to_tell": 11}, "mean_difference": -4.72, "mean_absolute_difference_as_percent_of_the_mean_size": 16.2, "mean_absolute_difference_in_changes_between_members_as_percent_of_their_mean_size": 272.8}, "HSE06 against r²SCAN+rVV10": {"on_each_member's_sign": {"agree": 6, "disagree": 0}, "on_each_pair's_order": {"agree": 0, "disagree": 2, "too_close_to_tell": 13}, "mean_difference": -0.7, "mean_absolute_difference_as_percent_of_the_mean_size": 5.6, "mean_absolute_difference_in_changes_between_members_as_percent_of_their_mean_size": 148.2}, "PBEsol against r²SCAN+rVV10": {"on_each_member's_sign": {"agree": 5, "disagree": 0}, "on_each_pair's_order": {"agree": 0, "disagree": 0, "too_close_to_tell": 10}, "mean_difference": -1.42, "mean_absolute_difference_as_percent_of_the_mean_size": 5.8, "mean_absolute_difference_in_changes_between_members_as_percent_of_their_mean_size": null}, "r²SCAN against r²SCAN+rVV10": {"on_each_member's_sign": {"agree": 4, "disagree": 0}, "on_each_pair's_order": {"agree": 3, "disagree": 0, "too_close_to_tell": 3}, "mean_difference": -0.05, "mean_absolute_difference_as_percent_of_the_mean_size": 0.3, "mean_absolute_difference_in_changes_between_members_as_percent_of_their_mean_size": 8.3}}}, {"quantity": "the barrier to uniform reversal across the cation planes, in meV per formula unit", "methods_and_checks": ["DFT, from structures that the learned potential PET-MAD proposed. Each semilocal functional has its own relaxations, and any other method is a single point on those of r²SCAN+rVV10. A film is a bulk cell, strained from its own composition's stress-free polar phase. A barrier is its top over the starting state, so it leaves out the larger climb from any lower structure on the way. Barriers have no measured values. The nearest checks against measurements follow, for r²SCAN+rVV10. The steepest slope of a uniform reversal's energy against its polarisation, on the route where it's least, against the coercive fields along c of (111) HfO2 films with Ce, Y or Zr: 7.7 times as large on 5 values (mark 50%). This missed our marks. Films switch by nuclei and moving walls."], "members": [{"member": "-3%", "note": "Its own record lists a doubt. In PBEsol the band across the cation planes settled on another way than in r²SCAN+rVV10, so its top (88.8 meV per formula unit) isn't counted as this route's barrier. In LDA the band across the cation planes settled on another way than in r²SCAN+rVV10, so its top (88.3 meV per formula unit) isn't counted as this route's barrier.", "r²SCAN+rVV10": 89.1, "r²SCAN": 98.5, "HSE06": 111.3}, {"member": "-2%", "r²SCAN+rVV10": 117.8, "r²SCAN": 125.1, "PBEsol": 123.4, "LDA": 127.5, "HSE06": 142.6}, {"member": "-1%", "r²SCAN+rVV10": 123.6, "r²SCAN": 132.8, "PBEsol": 128.7, "LDA": 129.6, "HSE06": 151.1}, {"member": "0%", "r²SCAN+rVV10": 127.2, "r²SCAN": 138.6, "PBEsol": 131.5, "LDA": 128.8, "HSE06": 157.5}, {"member": "1%", "r²SCAN+rVV10": 130.1, "r²SCAN": 144.2, "PBEsol": 133.5, "LDA": 126.6, "HSE06": 164.1}, {"member": "2%", "r²SCAN+rVV10": 134.4, "r²SCAN": 151.9, "PBEsol": 136.4, "LDA": 124.6, "HSE06": 172.9}, {"member": "3%", "r²SCAN+rVV10": 142.2, "r²SCAN": 164.2, "PBEsol": 142.5, "LDA": 124.6, "HSE06": 186.4}], "agreement": {"margin": 2.0, "all methods": {"on_each_member's_sign": {"agree": 7, "disagree": 0}, "on_each_pair's_order": {"agree": 7, "disagree": 8, "too_close_to_tell": 6}}, "r²SCAN against r²SCAN+rVV10": {"on_each_member's_sign": {"agree": 7, "disagree": 0}, "on_each_pair's_order": {"agree": 21, "disagree": 0}, "mean_difference": 13.0, "mean_absolute_difference_as_percent_of_the_mean_size": 10.5, "mean_absolute_difference_in_changes_between_members_as_percent_of_their_mean_size": 32.9}, "HSE06 against r²SCAN+rVV10": {"on_each_member's_sign": {"agree": 7, "disagree": 0}, "on_each_pair's_order": {"agree": 21, "disagree": 0}, "mean_difference": 31.6, "mean_absolute_difference_as_percent_of_the_mean_size": 25.6, "mean_absolute_difference_in_changes_between_members_as_percent_of_their_mean_size": 50.2}, "PBEsol against r²SCAN+rVV10": {"on_each_member's_sign": {"agree": 6, "disagree": 0}, "on_each_pair's_order": {"agree": 14, "disagree": 0, "too_close_to_tell": 1}, "mean_difference": 3.45, "mean_absolute_difference_as_percent_of_the_mean_size": 2.7, "mean_absolute_difference_in_changes_between_members_as_percent_of_their_mean_size": 23.3}, "LDA against r²SCAN+rVV10": {"on_each_member's_sign": {"agree": 6, "disagree": 0}, "on_each_pair's_order": {"agree": 1, "disagree": 8, "too_close_to_tell": 6}, "mean_difference": -2.27, "mean_absolute_difference_as_percent_of_the_mean_size": 6.2, "mean_absolute_difference_in_changes_between_members_as_percent_of_their_mean_size": 120.2}}}, {"quantity": "the barrier on the lowest free path found, in meV per formula unit", "methods_and_checks": ["DFT, from structures that the learned potential PET-MAD proposed. Each semilocal functional has its own relaxations, and any other method is a single point on those of r²SCAN+rVV10. A film is a bulk cell, strained from its own composition's stress-free polar phase. A barrier is its top over the starting state, so it leaves out the larger climb from any lower structure on the way. On a free path the rows of atoms needn't reverse in step, so its barrier depends on the cell's size. The main method is r²SCAN+rVV10. The other methods have only the saddle that is highest in the main one. Barriers have no measured values. The nearest checks against measurements follow, for r²SCAN+rVV10. The steepest slope of a uniform reversal's energy against its polarisation, on the route where it's least, against the coercive fields along c of (111) HfO2 films with Ce, Y or Zr: 7.7 times as large on 5 values (mark 50%). This missed our marks. Films switch by nuclei and moving walls."], "members": [{"member": "-3%", "note": "Its own record lists a doubt. In PET-MAD the free path passes through a structure 35 meV per formula unit below both polar states. The barrier that is given counts from the start, and the climb out of that structure is larger.", "r²SCAN+rVV10": 22.9, "r²SCAN": 23.4, "PBEsol": 22.7, "LDA": 25.4, "HSE06": 26.8}, {"member": "-2%", "note": "Its own record lists a doubt. In PET-MAD the free path passes through a structure 35 meV per formula unit below both polar states. The barrier that is given counts from the start, and the climb out of that structure is larger.", "r²SCAN+rVV10": 26.3, "r²SCAN": 27.0, "PBEsol": 25.8, "HSE06": 30.3}, {"member": "-1%", "note": "Its own record lists a doubt. In PET-MAD the free path passes through a structure 36 meV per formula unit below both polar states. The barrier that is given counts from the start, and the climb out of that structure is larger.", "r²SCAN+rVV10": 28.9, "r²SCAN": 29.9, "HSE06": 33.2}, {"member": "0%", "note": "Its own record lists a doubt. In PET-MAD the free path passes through a structure 39 meV per formula unit below both polar states. The barrier that is given counts from the start, and the climb out of that structure is larger.", "r²SCAN+rVV10": 29.9, "r²SCAN": 30.5, "PBEsol": 27.7, "HSE06": 33.1}, {"member": "1%", "note": "Its rows are in step at its top. Its own record lists a doubt. In PET-MAD the free path passes through a structure 30 meV per formula unit below both polar states. The barrier that is given counts from the start, and the climb out of that structure is larger. On the free path HSE06 has only a point at the r²SCAN+rVV10 top, and is much lower there. Its own top may lie elsewhere on that path and be higher.", "r²SCAN+rVV10": 27.6, "r²SCAN": 22.3, "PBEsol": 25.5, "LDA": 32.7, "HSE06": 18.3}, {"member": "2%", "note": "Its rows are in step at its top. Its own record lists a doubt. In PET-MAD the free path passes through a structure 67 meV per formula unit below both polar states. The barrier that is given counts from the start, and the climb out of that structure is larger. The structure found as the free path's top lies no higher than an end of its path in HSE06 (9.3 meV per formula unit), so it's no top there, and isn't given as a barrier.", "r²SCAN+rVV10": 17.5, "r²SCAN": 13.1, "PBEsol": 16.3, "LDA": 23.5}, {"member": "3%", "note": "Its rows are in step at its top. Its own record lists a doubt. In PET-MAD the free path passes through a structure 92 meV per formula unit below both polar states. The barrier that is given counts from the start, and the climb out of that structure is larger. The structure found as the free path's top lies no higher than an end of its path in HSE06 (5.1 meV per formula unit), so it's no top there, and isn't given as a barrier.", "r²SCAN+rVV10": 9.0, "r²SCAN": 8.3, "PBEsol": 7.5, "LDA": 11.5}]}, {"quantity": "the polarisation that reverses by the tetragonal structure, in μC/cm²", "methods_and_checks": ["DFT, from structures that the learned potential PET-MAD proposed. Each semilocal functional has its own relaxations, and any other method is a single point on those of r²SCAN+rVV10. A film is a bulk cell, strained from its own composition's stress-free polar phase. The nearest checks against measurements follow, for r²SCAN+rVV10. The polarisation by the tetragonal route, against spontaneous ones inferred from Y-doped HfO2 films: 12% off on 3 values (mark 20%). This met our marks. That polarisation, against √3 times the remanent one of (111) HfO2 films with Ce, Y or Zr: 2.1 times as large on 5 values (mark 20%); the changes are 46% off; 2 of 2 go the right way. This missed our marks. A remanent value counts only the part of a film that is polar and switches."], "members": [{"member": "-3%", "r²SCAN+rVV10": 58.9, "r²SCAN": 57.7, "PBEsol": 59.1, "LDA": 59.1}, {"member": "-2%", "r²SCAN+rVV10": 55.6, "r²SCAN": 54.3, "PBEsol": 56.0, "LDA": 56.4}, {"member": "-1%", "r²SCAN+rVV10": 52.5, "r²SCAN": 51.0, "PBEsol": 53.1, "LDA": 54.2}, {"member": "0%", "r²SCAN+rVV10": 49.4, "r²SCAN": 47.5, "PBEsol": 50.1, "LDA": 51.7}, {"member": "1%", "r²SCAN+rVV10": 45.9, "r²SCAN": 43.6, "PBEsol": 46.7, "LDA": 49.2}, {"member": "2%", "r²SCAN+rVV10": 41.7, "r²SCAN": 38.8, "PBEsol": 42.7, "LDA": 46.2}, {"member": "3%", "note": "Its own record lists a doubt. In r²SCAN, the reversed state of the route by the tetragonal structure relaxed to a structure nearer to the monoclinic phase.", "r²SCAN+rVV10": 36.6, "PBEsol": 37.8, "LDA": 42.4}], "agreement": {"margin": 0.3, "all methods": {"on_each_member's_sign": {"agree": 7, "disagree": 0}, "on_each_pair's_order": {"agree": 21, "disagree": 0}}, "PBEsol against r²SCAN+rVV10": {"on_each_member's_sign": {"agree": 7, "disagree": 0}, "on_each_pair's_order": {"agree": 21, "disagree": 0}, "mean_difference": 0.7, "mean_absolute_difference_as_percent_of_the_mean_size": 1.4, "mean_absolute_difference_in_changes_between_members_as_percent_of_their_mean_size": 4.3}, "LDA against r²SCAN+rVV10": {"on_each_member's_sign": {"agree": 7, "disagree": 0}, "on_each_pair's_order": {"agree": 21, "disagree": 0}, "mean_difference": 2.66, "mean_absolute_difference_as_percent_of_the_mean_size": 5.5, "mean_absolute_difference_in_changes_between_members_as_percent_of_their_mean_size": 25.5}, "r²SCAN against r²SCAN+rVV10": {"on_each_member's_sign": {"agree": 6, "disagree": 0}, "on_each_pair's_order": {"agree": 15, "disagree": 0}, "mean_difference": -1.85, "mean_absolute_difference_as_percent_of_the_mean_size": 3.7, "mean_absolute_difference_in_changes_between_members_as_percent_of_their_mean_size": 10.1}}}, {"quantity": "the polarisation that reverses across the cation planes, in μC/cm²", "methods_and_checks": ["DFT, from structures that the learned potential PET-MAD proposed. Each semilocal functional has its own relaxations, and any other method is a single point on those of r²SCAN+rVV10. A film is a bulk cell, strained from its own composition's stress-free polar phase. The nearest checks against measurements follow, for r²SCAN+rVV10. The polarisation by the tetragonal route, against spontaneous ones inferred from Y-doped HfO2 films: 12% off on 3 values (mark 20%). This met our marks. That polarisation, against √3 times the remanent one of (111) HfO2 films with Ce, Y or Zr: 2.1 times as large on 5 values (mark 20%); the changes are 46% off; 2 of 2 go the right way. This missed our marks. A remanent value counts only the part of a film that is polar and switches."], "members": [{"member": "-3%", "r²SCAN+rVV10": 63.1, "r²SCAN": 63.6, "PBEsol": 63.6, "LDA": 65.4}, {"member": "-2%", "r²SCAN+rVV10": 64.0, "r²SCAN": 64.7, "PBEsol": 64.2, "LDA": 65.6}, {"member": "-1%", "r²SCAN+rVV10": 64.7, "r²SCAN": 65.7, "PBEsol": 64.7, "LDA": 65.4}, {"member": "0%", "r²SCAN+rVV10": 65.6, "r²SCAN": 66.9, "PBEsol": 65.4, "LDA": 65.5}, {"member": "1%", "r²SCAN+rVV10": 66.9, "r²SCAN": 68.7, "PBEsol": 66.6, "LDA": 65.9}, {"member": "2%", "r²SCAN+rVV10": 69.0, "r²SCAN": 71.3, "PBEsol": 68.6, "LDA": 66.8}, {"member": "3%", "r²SCAN+rVV10": 72.1, "r²SCAN": 76.1, "PBEsol": 71.5, "LDA": 68.6}], "agreement": {"margin": 0.3, "all methods": {"on_each_member's_sign": {"agree": 7, "disagree": 0}, "on_each_pair's_order": {"agree": 14, "disagree": 0, "too_close_to_tell": 7}}, "r²SCAN against r²SCAN+rVV10": {"on_each_member's_sign": {"agree": 7, "disagree": 0}, "on_each_pair's_order": {"agree": 21, "disagree": 0}, "mean_difference": 1.66, "mean_absolute_difference_as_percent_of_the_mean_size": 2.5, "mean_absolute_difference_in_changes_between_members_as_percent_of_their_mean_size": 37.0}, "PBEsol against r²SCAN+rVV10": {"on_each_member's_sign": {"agree": 7, "disagree": 0}, "on_each_pair's_order": {"agree": 21, "disagree": 0}, "mean_difference": -0.114, "mean_absolute_difference_as_percent_of_the_mean_size": 0.5, "mean_absolute_difference_in_changes_between_members_as_percent_of_their_mean_size": 12.2}, "LDA against r²SCAN+rVV10": {"on_each_member's_sign": {"agree": 7, "disagree": 0}, "on_each_pair's_order": {"agree": 14, "disagree": 0, "too_close_to_tell": 7}, "mean_difference": -0.314, "mean_absolute_difference_as_percent_of_the_mean_size": 2.4, "mean_absolute_difference_in_changes_between_members_as_percent_of_their_mean_size": 68.1}}}]}